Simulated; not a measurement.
{"formula": "TlCrPuO6", "space_group": "P-31c", "property": "effective masses", "method": {"name": "r²SCAN without spin–orbit coupling or phonons, as the bare bands' conductivity masses, averaged over each edge's carriers at 300 K", "program": "The DFT code and BoltzTraP2 26.3.1", "known_error": "We have no test on magnets or on bands as narrow as its electrons', whose masses depend strongly on the functional, and whose real carriers often hop as small polarons."}, "notes": ["A carrier's mass is the harmonic mean over directions.", "The distance to the next band is the least at one k-point, among the states within 0.1 eV of the edge.", "A density-of-states mass is that of one band with both spins which would hold as many carriers.", "The moments are held in their order, which a real crystal may have lost at 300 K. Another order, even of nearly the same energy, can halve or double a heavy mass.", "In reality an actinide's 5f bands are much changed by spin–orbit coupling and by correlation, which are left out, so the figures for any edge that is made of them are only a rough guide.", "Coordinates of k are in the reciprocal axes of the conventional cell.", "The remaining notes are on the crystal's structure and ground state.", "A partly filled 5f shell has several states in r²SCAN, and a calculation can end in one that is up to 0.1 eV per atom above the lowest, with another gap and another ranking of the magnetic orders.", "r²SCAN puts the filled 5f levels of plutonium too high and the empty ones too low, so the real gap may be much wider than r²SCAN's, as it was by 1.5 to 2 eV in our tests of three dioxides.", "The ground state's two gaps alone don't show whether spin–orbit coupling has inverted the bands.", "With spin–orbit coupling a gap in r²SCAN is usually too narrow, unless the bands are inverted, so it needn't be nearer the real one than the gap without.", "r²SCAN can choose the wrong magnetic order, or give one to a crystal that really has none."], "caution": "Some of these results are doubtful; see the notes after them.", "values": {"electron_mass_mₑ": 23, "electron_masses_by_direction_mₑ": {"in the ab plane": 27, "along c": 19}, "electron_density_of_states_mass_mₑ": 9.8, "effective_density_of_conduction_states_at_300_K_per_cm3": 7.7e+20, "conduction_bottom_at": "near k = (0.34, 0.33, 0.16)", "distance_to_the_next_conduction_band_of_its_spin_eV": 0.0, "distance_to_the_conduction_bottom_of_the_other_spin_eV": 0.62, "hole_mass_mₑ": 2.2, "hole_masses_by_direction_mₑ": {"in the ab plane": 1.7, "along c": 6.0}, "hole_density_of_states_mass_mₑ": 3.9, "effective_density_of_valence_states_at_300_K_per_cm3": 2e+20, "valence_top_at": "near k = (0.62, −0.27, 0.38)", "distance_to_the_next_valence_band_of_its_spin_eV": 0.0, "distance_to_the_valence_top_of_the_other_spin_eV": 1.41}, "structure": {"cell": {"a": 5.294, "c": 9.435}, "sites": [["Tl", "2b", 0, 0, 0], ["Cr", "2c", "1/3", "2/3", 0.25], ["Pu", "2d", "2/3", "1/3", 0.25], ["O", "12i", 0.0179, 0.3648, 0.1366]], "relaxed_in": "r²SCAN", "starting_structure": "a calculated one from the Alexandria database"}, "ground_state": {"method": "r²SCAN", "program": "dft", "energy_above_hull_meV_per_atom": 176, "magnetic_order": "ferromagnetic", "kind_of_order_is_decided_in_this_method": false}, "notes_on_the_results": {"notes": ["Spin–orbit coupling, which is left out, takes much of r²SCAN's gap, so the real masses may be far from these, and even several times lighter.", "The gap of these bands, 0.43 eV, is well under HSE06's, 1.73, so their edges may be other states than the real ones, or have other shapes.", "The real crystal may be a metal, without these band edges.", "The remaining notes are on the crystal's structure and ground state.", "The ground state's moments on plutonium are the spins alone, without the orbital moments that spin–orbit coupling brings. The real moments on plutonium, and their order, may be quite different, or they may vanish.", "The magnetic order is undecided, since the lowest states are too close to rank with confidence.", "The gap depends on the order: in r²SCAN and on the same k-points, another state, with opposed spins and no net moment, has a gap that is 0.07 eV wider."]}, "run_times": {"this_property": ["r²SCAN single point with band energies, 6 runs (18 atoms, 192 k-points, spin-polarised): from 29 s (bands at 2 k-points) to 93 s (bands at 320 k-points) on 16 vCPUs (Intel Xeon), summing to 5.5 min.", "BoltzTraP2, band interpolation and Boltzmann transport (18 atoms, 11 bands, 290 irreducible k-points): 8 s on 4 vCPUs (Intel Xeon).", "Together these used 89 vCPU-minutes."]}}